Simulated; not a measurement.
{"formula": "Sc8P3Se4", "space_group": "C2/m", "property": "plasma frequency and Fermi velocity", "method": {"name": "r²SCAN", "program": "The DFT code and BoltzTraP2 26.3.1", "known_error": "In our tests on 28 metals, its plasma frequencies missed the measured ones by 13% in the median and were mostly too high, most of all in the magnets Fe and FeSn, at 1.7 and 2.6 times the measured."}, "notes": ["BoltzTraP2 interpolated the bands from 1305 irreducible k-points. The sums over the Fermi surface are at 300 K, without spin–orbit coupling. The plasma frequency is Drude's, unscreened. All electrons are taken to have one mean free path λ, which isn't calculated. Correlations that make electrons heavier are left out."], "structure": {"cell": {"a": 10.675, "b": 10.697, "c": 7.55, "beta": 134.88}, "sites": [["Sc", "4g", 0, 0.2406, 0], ["Sc", "4h", 0, 0.2478, 0.5], ["Sc", "4i", 0.2389, 0, 0.4868], ["Sc", "4i", 0.2398, 0, 0.9974], ["P", "2a", 0, 0, 0], ["P", "4f", 0.25, 0.25, 0.5], ["Se", "2b", 0, 0.5, 0], ["Se", "2d", 0, 0.5, 0.5], ["Se", "4e", 0.25, 0.25, 0]], "relaxed_in": "r²SCAN", "starting_structure": "a calculated one from the Alexandria database"}, "values": {"plasma_frequency_eV": 2.81, "rms_fermi_velocity_1e5_m_per_s": 3.63, "resistivity_times_mean_free_path_1e-16_ohm_m2": 25.1, "lowest_plasma_frequency_eV": 2.6, "highest_plasma_frequency_eV": 3.06, "resistivity_times_mean_free_path_along_best_axis_1e-16_ohm_m2": 21.9, "resistivity_times_mean_free_path_along_worst_axis_1e-16_ohm_m2": 28.7}, "ground_state": {"method": "r²SCAN", "program": "dft", "energy_above_hull_meV_per_atom": 64, "magnetic_order": "none"}, "notes_on_the_results": {"notes": ["The plasma frequency is 3.06 eV at 16° from the normal to the bc plane, 2.74 along b and 2.60 at 16° from c, with a root mean square of 2.81. On their own k-mesh, these sums have 0.47 states per eV and atom at the Fermi level.", "The resistivity times λ is 21.9 × 10⁻¹⁶ Ω m² at 17° from the normal to the bc plane, 25.9 along b and 28.7 at 17° from c, with a harmonic mean of 25.1."]}, "run_times": {"this_property": ["r²SCAN single point with band energies, 7 runs (15 atoms, 144 k-points): from 14 s (bands at 68 k-points) to 1.9 min (bands at 1,305 k-points) on 16 vCPUs, summing to 5.2 min.", "BoltzTraP2, band interpolation and Boltzmann transport, 4 runs (15 atoms, 6 bands): from 3 s (68 irreducible k-points) to 9 s (1,305 irreducible k-points) on 4 vCPUs (AMD EPYC), summing to 19 s.", "Together these used 85 vCPU-minutes."]}}